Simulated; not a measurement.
{"property": "adsorption energy", "adsorbate": "SiCl4", "adsorbate_name": "silicon tetrachloride", "adsorbate_formula": "Cl4Si", "surface": "TiN(111), with a full layer of F in the places of the next N", "series": ["Adsorption of the chlorosilanes on TiN(111), with a full layer of F in the places of the next N, changing the number of Cl", "Adsorption of the compounds MCl4 on TiN(111), with a full layer of F in the places of the next N, changing the central atom M", "Adsorption of SiCl4 on TiN(111), changing how the surface is ended"], "definition": "The energy of the slab with one adsorbate, less those of the relaxed clean slab and the free adsorbate, so that a negative one means binding. It has no zero-point, thermal or spin–orbit term.", "method": "Plane-wave PAW DFT, with a dipole correction and Gaussian smearing of 0.2 eV, extrapolated to none. r²SCAN+rVV10 relaxed the slabs at a cutoff of 570 eV with a shifted 2×2 mesh, and their energies are single points with a shifted 3×3 mesh. rev-vdW-DF2 and vdW-DF2 each relaxed the lowest structure and its references again, with no search of its own (so a looser form may be lower in it) and with the slab scaled to its own lattice, at 510 eV (570 for vdW-DF2). The free adsorbate is in a box, at Γ with 0.01 eV of smearing. The DFT code's cutoffs are the middle of a smooth edge, and its single points have its search for lower electronic states. The slab's runs have no spin.", "slab": "The slab was cut from the bulk crystal, with 7 atomic layers, of which 4 are Ti. The lowest 3 are held at the bulk's places. A held layer of O covers its back. Its cell has 48 Ti, 36 N, 12 F and 12 O, and one adsorbate on one side, which is 1.08 per nm².", "search": "The learned potential PET-MAD with D3 and another learned potential proposed poses from 208 starts and 48 further moves. DFT took a few steps in 10 trials, and went on to relax 4. The search was for the whole molecule, and didn't look for its reactions, whose products may lie much lower. Starts were put in contact, so a barrier may lie between the gas and a structure here.", "known_errors": "This sort of face wasn't checked against measurements. On others r²SCAN+rVV10 mostly bound small adsorbates too strongly, with mean errors of 23% for atoms, radicals and CO on bare metals, 31% for other molecules there and 41% on bare conducting compounds. Against the RPA on its own structures, on Cu, Ru, Mo and TiN, r²SCAN+rVV10 bound molecules more strongly by 0.42 eV on average (44%, in 38 cases), and atoms and radicals by 0.45 eV (12%, in 17). rev-vdW-DF2 did so by 21% and 13%. In 70 random cases, two searches that were at least as thorough as this one differed by over 0.05 eV in five (by up to 1.2 eV, or about 50%), and in a sixth only one of them found a minimum with the molecule whole. So a lower structure is missed in a few per cent or more. In 25 cases, 1.3 to 2 times the area moved the energy by 0.02 eV on average (1%), and 0.19 at most. On ten metallic faces two more held layers moved CO's and O's energies by 0.06 eV on average (2%), and by 0.13 at most.", "notes": ["The full, ordered layer is an idealised ending."], "adsorption_energy_eV": {"r²SCAN+rVV10": -0.39, "rev-vdW-DF2": -0.32, "vdW-DF2": -0.38}, "agreement": "The 3 functionals agree on the sign. They span 0.07 eV, or 18% of r²SCAN+rVV10's value.", "in_r²SCAN+rVV10": {"geometry": {"about": "A bond here is a distance within 0.4 Å of the sum of two covalent radii, or 0.3 Å with H.", "binding": "No atom of it is within bonding distance of the surface, and it has no ordinary hydrogen bond.", "pair_that_comes_nearest_to_a_bond_ang": {"adsorbate Cl to surface Ti": 4.04}, "height_of_its_lowest_Cl_over_the_outermost_F_ang": 2.78, "its_most_changed_bonds_free_and_adsorbed_ang": {"Si–Cl": [[2.022, 2.023], [2.022, 2.023], [2.022, 2.023], [2.022, 2.021]]}, "largest_move_in_the_slab_but_for_H_ang": {"F": 0.01}, "shortest_distance_to_its_periodic_images_ang": 7.66}, "parts_of_the_energy_eV": {"straining_the_slab": 0.0, "straining_the_adsorbate": 0.0, "joining_the_two_in_those_shapes": -0.39}, "rVV10's_term_within_the_whole_eV": -0.32, "bader_charges_e": {"net_on_the_adsorbate's_atoms": 0.03}, "dipole_of_the_free_adsorbate_debye": 0.0, "work_function_clean_and_covered_eV": [4.33, 4.31], "d_band_centre_of_the_clean_site_from_the_fermi_level_eV": {"Ti": 0.66}, "vibrations": {"about": "Harmonic and unscaled. The slab is fixed. Modes against the surface are rough, and those under 100 cm⁻¹ aren't listed.", "free_per_cm": [614, 611, 611, 416, 218, 218, 218, 145, 145], "adsorbed_per_cm": [617, 606, 605, 415, 219, 218, 218, 148, 148], "change_of_zero_point_energy_on_adsorption_eV": 0.01}, "structure": {"about": "In Å, from the slab's nearest atom, with z along the outward normal.", "cell_ang": [[10.347, 0.0, 0.0], [-5.174, 8.961, 0.0], [0.0, 0.0, 30.0]], "adsorbate": ["Si 1.71 2.98 3.55", "Cl 1.70 2.96 5.57", "Cl 0.76 4.64 2.89", "Cl 3.63 2.99 2.89", "Cl 0.77 1.33 2.86"], "nearest_atoms_of_the_slab": ["F 0.00 0.00 0.00", "F 0.00 5.99 0.00", "F 5.18 2.99 0.00", "F 2.60 4.51 0.12", "F 2.61 1.48 0.08", "F -0.02 3.00 0.08", "Ti 0.89 1.54 -1.17", "Ti 3.39 3.01 -1.17", "Ti 0.92 4.44 -1.17", "F -2.57 1.51 0.13"]}}, "as_the_other_functionals_relaxed_it": {"rev-vdW-DF2": {"lattice_longer_by_percent": 0.1, "distance_from_its_Cl_to_Ti_ang": 4.16}, "vdW-DF2": {"lattice_longer_by_percent": 2.5, "distance_from_its_Cl_to_Ti_ang": 4.16}}, "orbital_levels_from_the_vacuum_eV": {"about": "An empty level within 1.2 eV of the vacuum is left out.", "r²SCAN+rVV10": {"free_adsorbate": {"highest_filled": -8.47, "lowest_empty": -1.39}}}, "runs_below": "They are those on the slab with its adsorbate, and any that ran out of memory. The references' had like inputs, and are left out with their warnings. The first steps were stopped after six on purpose, which the DFT code can call a failure.", "run_times": ["relaxations with a learned potential, and not DFT (113 atoms): 21 s on one shared H100.", "search for poses with the learned potential PET-MAD-S 1.6.0 and D3 (113 atoms): 868 s on 16 vCPUs (AMD EPYC).", "r²SCAN+rVV10 first steps from several poses in the DFT code, 3 runs (113 atoms): 526 to 1,462 s each on 8 vCPUs (AMD EPYC).", "r²SCAN+rVV10 relaxation, 3 runs (113 atoms): 122 to 446 s each on 8 vCPUs (AMD EPYC).", "r²SCAN+rVV10 forces at displaced structures, for vibrations, in the DFT code (113 atoms): 2,991 s on 8 vCPUs (AMD EPYC).", "run in the DFT code that needed more memory, 2 runs: 920 to 949 s each on 8 vCPUs (AMD EPYC).", "r²SCAN+rVV10 single point (113 atoms): 478 s on 16 vCPUs (AMD EPYC).", "r²SCAN+rVV10 single point, 2 runs (113 atoms): 531 to 752 s each on 8 vCPUs (AMD EPYC).", "rev-vdW-DF2 relaxation (113 atoms): 321 s on 8 vCPUs (AMD EPYC).", "rev-vdW-DF2 single point (113 atoms): 165 s on 8 vCPUs (AMD EPYC).", "vdW-DF2 relaxation (113 atoms): 394 s on 8 vCPUs (AMD EPYC).", "vdW-DF2 single point (113 atoms): 153 s on 8 vCPUs (AMD EPYC)."]}